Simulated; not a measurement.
{"formula": "Li3Mn2HfSe6", "space_group": "C2/m", "property": "Bader charges", "method": {"name": "r²SCAN, with Bader's analysis of the density", "program": "our DFT code", "known_error": "In our tests on over 100 crystals, our DFT code's and VASP's mean charges of an element differed by 0.01 e in the median, and by about 0.3 e at most, in perchlorates, where our DFT code's match a calculation with all the electrons."}, "notes": ["A Bader charge is not an oxidation state: in a salt it's usually smaller, and in an alloy it also counts how the atoms share the space.", "Our own script averages the atoms' charges, and gives any maximum of the density on a bond between two like atoms of a non-metal or metalloid to those atoms.", "Electrons between the atoms, as in an electride, count as an atom's unless the density has a maximum there.", "The values leave out spin–orbit coupling.", "The remaining notes are on the crystal's structure and ground state.", "Without a U, r²SCAN can turn an insulating sulfide or selenide with moments into a metal, as r²SCAN did GaV₄S₈ in our tests, though most such metals had no gap in HSE06 either.", "r²SCAN can give a metal moments that are too large, or that the real one lacks, and can choose the wrong order."], "values": {"mean_charges_e": {"Li": 0.9, "Mn": 1.22, "Hf": 2.14, "Se": -1.21}, "mean_basin_volumes_Å3": {"Li": 3.9, "Mn": 11.8, "Hf": 13.0, "Se": 31.8}}, "structure": {"cell": {"a": 6.565, "b": 11.408, "c": 6.744, "beta": 108.81}, "sites": [["Li", "2a", 0, 0, 0], ["Li", "4g", 0, 0.3329, 0], ["Mn", "4h", 0, 0.1666, 0.5], ["Hf", "2d", 0, 0.5, 0.5], ["Se", "4i", 0.2463, 0, 0.7387], ["Se", "8j", 0.2467, 0.3334, 0.738]], "relaxed_in": "r²SCAN", "starting_structure": "a calculated one from the Alexandria database"}, "ground_state": {"method": "r²SCAN", "program": "our DFT code", "energy_above_hull_meV_per_atom": 19, "magnetic_order": "ferromagnetic"}, "notes_on_the_results": {"notes": ["The remaining notes are on the crystal's structure and ground state.", "The ground state's Fermi level lies about 0.4 eV below a gap of about 0.7 eV, with 1 hole between them for every 12 atoms."]}, "run_times": {"this_property": ["Our DFT code, r²SCAN single point with Bader charges (12 atoms, 8×8×8 k-mesh, spin-polarised): 2.1 min on 16 vCPUs (Intel Xeon)."]}}